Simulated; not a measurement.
{"film": "amorphous In–Ga–Zn oxide (In:Ga:Zn = 2:1:2)", "defect": "one added H", "method": "Plane-wave PAW DFT in VASP 6.6.1, with the potentials In_d, Ga_d_GW, Zn, O and H, at 450 eV, in a periodic amorphous cell of about 72 metal atoms, made self-consistent at the one k-point (¼, ¼, ¼). Each run begins with a rough one in PBEsol, which in a charged cell gives a BRMIX warning, as it starts from neutral atoms. Every run is a single point at a structure that r²SCAN relaxed in our DFT code, in a cell that a learned potential had quenched. A defect's structure is a minimum from a search about one site. It needn't be the lowest there, nor its charge the stable one. The cell has one defect for about 100 O, and a uniform background cancels any charge. Its O are matched to the perfect film's by the least movement, which also names any vacant site, and a distance from the defect is from the nearest of that site and its H. The O K edge is the absorption of X-rays by one O's 1s electron, in the dipole approximation, as the mean of three polarisations. The cell is made self-consistent, without spin, with a whole 1s electron or half of one taken from that O and from the cell, in the meta-GGA r²SCAN or LAK. With that density held, the empty levels are found at four special k-points. A line's energy is its level, plus the cost in total energy of the whole hole in the same functional, plus one constant for each method, which puts crystalline ZnO's highest peak at 537.6 eV, the median of seven published spectra, which span 1.1 eV. Lines are Gaussians, 1 eV wide at half height, and there are no vibrations or excitations of a second electron. Everything is for 528 to 548 eV. The edge is where the cross-section first reaches 0.25 Mb, the mean energy is weighted by it, and a peak is a maximum that stands out by 3% of the highest. An initial-state shift is the depth of r²SCAN's 1s level with no hole, less the mean in the perfect cell. For that, the levels of the half of the atoms that lie furthest from the defect are aligned with the perfect cell's. The O is the hydroxyl's, or at a vacancy the one within 4 Å whose level the vacancy changes most, up or down. It's compared with the O at the same site of the perfect film. A film's spectrum would be the mean over all its O. The initial-state shifts aren't corrected for the charged defect's periodic images or background. In, Ga and Zn count as bonded to O within 2.65, 2.35 and 2.5 Å, and to H within 2.45, 2.2 and 2.25, and H to O within 1.3.", "film's_making": "The film is modelled by 7 cubic, periodic and stoichiometric cells of 161 atoms, with no surface and no hydrogen of their own. A learned potential cooled each from a melt, at 10 K/ps from 1,900 to 700 K, at no pressure. 1 more of this film's cells was dropped for beginning to crystallise. r²SCAN relaxed the cells to zero pressure, though a cube keeps a shear stress of about 1 GPa, and aged them: it put a vacancy (neutral, and +2) or a proton at each O, or a hydride beside each metal atom, relaxed, undid that and relaxed again, and kept any form that was over 0.04 eV lower with no O–O or metal–metal bond. A wider search can still find lower ones. A sputtered or ALD film isn't made so, and its structure may differ.", "known_errors": "At three sites in r²SCAN with a whole hole, a 3×3×3 mesh in place of the four k-points changed the cross-section by 1% on average, and moved the edge and peaks by at most 0.1 eV, though a faint peak can come or go. No larger cell was tried, and no second code has repeated a spectrum.", "lab_check": "Six measured peaks of crystalline β-Ga₂O₃, In₂O₃ and Mg(OH)₂ were compared with our nearest ones. On the scale that we had fixed beforehand, from the highest peaks of ZnO and MgO, r²SCAN's with a whole hole were 1.0 eV off on average, or 30% of the peaks' spacing, which misses our bar of 15%. That matched different peaks of MgO, so after seeing the spectra we set the scale here on ZnO alone. On it the miss is 0.5 eV (15%) with a whole hole in either functional, which is no fresh test. Half a hole does as well on the oxides, but gives no separate first peak in the hydroxide. The heights weren't checked, and we found no measured spectrum of a film like these or of a defect.", "series": "O K edges: added H atoms in amorphous In–Ga–Zn oxide (In:Ga:Zn = 2:1:2)", "cell": {"name": "cell 5, site 159, from a later search", "atoms_with_no_defect": "In28 Ga14 Zn28 O91", "side_Å": 12.76, "film's_density_g/cm³": 6.03}, "charge": "+1", "hydrogen_is": "a hydroxyl", "atoms_within_4_Å_of_the_defect_or_described_below,_by_their_numbers_in_this_cell,_xyz_in_Å": "H 161: 0.00 0.00 0.00; O 158: 0.50 -0.63 -0.54; O 150: -2.00 -0.01 0.61; Zn 64: -0.02 -2.53 -0.07; Zn 49: -0.94 -0.98 -2.17; O 116: 2.09 1.56 0.37; In 8: 2.74 -0.35 -0.27; In 21: -1.32 -0.58 2.44; O 110: -0.33 -2.39 1.97; O 83: 0.12 0.90 3.07; In 27: -2.48 2.02 0.35; O 136: -0.48 3.10 0.74; Ga 41: 1.17 3.08 -0.09; O 96: -0.27 0.42 -3.30; In 26: 2.07 1.17 2.45; O 92: 2.93 -0.62 1.75; O 159: 0.01 -2.73 -2.19; O 99: -2.88 -0.68 -1.88; Zn 57: -0.75 2.22 -2.65; O 120: -1.90 -3.16 -0.08; In 3: -3.40 -1.52 0.02; O 144: 2.86 -1.04 -2.21; O 95: 1.73 -3.37 -0.12; O 121: -2.42 2.38 -1.70; O 82: 0.74 3.34 -1.93", "about_this_form": ["A wider search in r²SCAN has since found a lower form at this site and charge.", "The film doesn't go back once this defect is undone, so its changes include a lasting rearrangement."], "O": "atom 158", "is": "a hydroxyl's O", "neighbours_(and_how_many_O_each_metal_has)": "Zn at 2.03 Å (5 O), Zn at 2.20 Å (4 O), In at 2.28 Å (5 O); H at 0.968 Å", "from_the_defect_Å": 0.97, "in_the_perfect_film": "Zn at 1.95 Å (4 O), Zn at 2.00 Å (4 O), Zn at 2.03 Å (5 O), In at 2.10 Å (5 O)", "moved_from_there_Å": 2.47, "initial-state_shift_in_r²SCAN_eV": 0.55, "of_which_the_change_from_the_perfect_film_eV": 0.73, "absorption_in_the_perfect_film": {"cross-section_in_Mb_at_every_0.5_eV_from_528_eV": {"r²SCAN, whole hole": "0.00 0.00 0.00 0.00 0.00 0.02 0.05 0.12 0.24 0.37 0.54 0.72 0.87 0.94 0.92 0.91 0.93 0.91 0.79 0.66 0.61 0.61 0.65 0.68 0.66 0.64 0.65 0.65 0.62 0.51 0.39 0.32 0.30 0.30 0.29 0.28 0.30 0.32 0.35 0.37 0.36", "r²SCAN, half a hole": "0.00 0.00 0.00 0.00 0.02 0.05 0.10 0.17 0.27 0.38 0.51 0.63 0.77 0.88 0.96 1.01 1.09 1.05 0.91 0.81 0.76 0.74 0.75 0.76 0.75 0.79 0.86 0.93 0.86 0.67 0.51 0.42 0.39 0.36 0.34 0.35 0.36 0.38 0.41 0.40 0.40", "LAK, whole hole": "0.00 0.00 0.00 0.00 0.00 0.02 0.06 0.14 0.25 0.39 0.57 0.74 0.88 0.95 0.93 0.88 0.87 0.83 0.71 0.61 0.58 0.60 0.63 0.64 0.63 0.63 0.64 0.63 0.59 0.48 0.37 0.32 0.30 0.30 0.28 0.27 0.30 0.32 0.35 0.38 0.36"}, "peaks_in_eV_(and_Mb)": {"r²SCAN, whole hole": "534.5 (0.94), 539.6 (0.68)", "r²SCAN, half a hole": "536.1 (1.10), 541.5 (0.93)", "LAK, whole hole": "534.6 (0.95), 539.5 (0.64)"}, "edge_eV": {"r²SCAN, whole hole": 532.06, "r²SCAN, half a hole": 531.91, "LAK, whole hole": 532.0}, "mean_energy_eV": {"r²SCAN, whole hole": 538.66, "r²SCAN, half a hole": 538.93, "LAK, whole hole": 538.63}}, "absorption_with_the_defect": {"cross-section_in_Mb_at_every_0.5_eV_from_528_eV": {"r²SCAN, whole hole": "0.00 0.00 0.00 0.00 0.00 0.00 0.00 0.01 0.03 0.09 0.20 0.39 0.58 0.77 0.96 1.11 1.10 0.99 0.92 0.87 0.90 0.91 0.86 0.84 0.78 0.72 0.66 0.59 0.54 0.53 0.51 0.43 0.37 0.39 0.42 0.40 0.37 0.35 0.34 0.34 0.35", "r²SCAN, half a hole": "0.00 0.00 0.00 0.00 0.00 0.00 0.00 0.02 0.06 0.11 0.21 0.30 0.38 0.45 0.58 0.76 0.93 1.01 0.97 0.96 0.98 0.99 1.05 1.09 1.03 0.94 0.85 0.77 0.74 0.75 0.68 0.55 0.52 0.56 0.54 0.50 0.45 0.43 0.42 0.41 0.42", "LAK, whole hole": "0.00 0.00 0.00 0.00 0.00 0.00 0.00 0.01 0.03 0.09 0.21 0.41 0.63 0.83 0.99 1.09 1.06 0.94 0.88 0.84 0.86 0.88 0.83 0.81 0.77 0.69 0.64 0.58 0.53 0.52 0.51 0.45 0.37 0.37 0.41 0.40 0.36 0.34 0.33 0.33 0.34"}, "peaks_in_eV_(and_Mb)": {"r²SCAN, whole hole": "535.7 (1.13), 538.3 (0.92), 545.0 (0.42)", "r²SCAN, half a hole": "536.5 (1.01), 539.4 (1.09), 544.6 (0.56)", "LAK, whole hole": "535.6 (1.10), 538.4 (0.88), 545.1 (0.41)"}, "edge_eV": {"r²SCAN, whole hole": 533.14, "r²SCAN, half a hole": 533.22, "LAK, whole hole": 533.12}, "mean_energy_eV": {"r²SCAN, whole hole": 539.29, "r²SCAN, half a hole": 539.97, "LAK, whole hole": 539.24}}, "change_from_the_perfect_film_eV": {"edge": {"r²SCAN, whole hole": 1.08, "r²SCAN, half a hole": 1.31, "LAK, whole hole": 1.11}, "mean energy": {"r²SCAN, whole hole": 0.62, "r²SCAN, half a hole": 1.04, "LAK, whole hole": 0.61}}, "run_times": ["r²SCAN ground state, with core levels and field gradients, in VASP, 2 runs (161 to 162 atoms): 544 to 564 s each on 16 vCPUs (AMD EPYC, Intel Xeon).", "r²SCAN single point with a core hole, and its absorption at that density, in VASP, 2 runs (161 to 162 atoms): 1,663 to 1,686 s each on 16 vCPUs (Intel Xeon).", "r²SCAN single point with half a core hole, and its absorption at that density, in VASP, 2 runs (161 to 162 atoms): 1,378 to 1,639 s each on 16 vCPUs (Intel Xeon).", "LAK single point with a core hole, and its absorption at that density, in VASP, 2 runs (161 to 162 atoms): 1,450 to 2,344 s each on 16 vCPUs (AMD EPYC, Intel Xeon).", "LAK ground state, with core levels and field gradients, in VASP, 2 runs (161 to 162 atoms): 554 to 592 s each on 16 vCPUs (Intel Xeon)."]}